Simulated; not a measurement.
{"formula": "Sr10Ge6F", "space_group": "I-42m", "property": "magnetic moments under pressure", "method": {"name": "r²SCAN, from cells of slightly less and more volume with the shape and atoms relaxed, at 0 K", "program": "dft", "known_error": "In our tests of r²SCAN on three strongly magnetic metals, the net moment's fall with pressure was within 12% of the measured one in two of them, but three times too small in YFe₂, and in 29 crystals whose d ln m/d ln V was 1 or more, another meta-GGA found no magnetic order in half, and typically differed by a factor of two in the rest."}, "caution": "The crystal's structure or ground state is in some doubt; see the notes after the results.", "structure": {"cell": {"a": 8.112, "c": 15.778}, "sites": [["Sr", "4d", 0, 0.5, 0.25], ["Sr", "8i", 0.1679, 0.1679, 0.1007], ["Sr", "8i", 0.1784, 0.1784, 0.3907], ["Ge", "4c", 0, 0.5, 0], ["Ge", "8i", 0.1122, 0.1122, 0.7485], ["F", "2a", 0, 0, 0]], "relaxed_in": "r²SCAN", "starting_structure": "a guess, made by putting other elements into another crystal's structure, and relaxing or resizing it with learned potentials"}, "values": {"log_moment_slope_with_log_volume": null, "hydrostatic_bulk_modulus_GPa": 34.5}, "ground_state": {"method": "r²SCAN", "program": "dft", "energy_above_hull_meV_per_atom": 3, "magnetic_order": "ferromagnetic", "kind_of_order_is_decided_in_this_method": false}, "notes_on_the_results": {"notes": ["With 2% less and more volume (steps of 0.02 in ln V), and the shape and atoms relaxed, in the same magnetic order, the pressure changes by +0.70 and −0.68 GPa, which is a bulk modulus of 34.5 GPa. Each 1% of volume changes a by 0.29% and c by 0.42%.", "The moments are too weak for a slope, at 0.046 μB per atom. From the squeezed cell to the stretched one, the integral of the spin density's size is 0.000, 0.046 and 0.052 μB per atom.", "The remaining notes are on the crystal's structure and ground state.", "The magnetic order is undecided, since a rougher run with opposed spins, which are slight within the atomic spheres, ended near or below parallel spins and wasn't followed up. DFT often gives a metal weak moments that the real one lacks, so this one's may not be real."]}, "run_times": {"this_property": ["r²SCAN relaxation in a fixed cell, 9 runs (17 atoms, 200 k-points, spin-polarised): from 78 s to 2.0 min (both of those: 3 steps) on 16 vCPUs (AMD EPYC), summing to 15 min."]}}